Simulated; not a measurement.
{"material": "amorphous SiO₂/largely crystalline HfO₂ with an oxide layer of 75% Al and 25% Sc", "family": "dipole layers between amorphous silica and largely crystalline hafnia", "design": {"dopant": "Sc", "codopant": "Al", "share": 75}, "added_cations_1e14_per_cm2": {"Al": 5.44, "Sc": 1.81}, "method": "Learned potentials made this structure. NEP89 quenched the two films, and PET-MAD relaxed them, and then, with every mass set to 25 u, melted the middle of the stack at 5000 K, held it at 3200 K for 4.5 ps, cooled it to 1400 K in 9 ps and then to 100 K, and relaxed it. r²SCAN at 500 eV (PAW, Γ point, dipole correction) then relaxed it for up to 12 steps, towards 0.12 eV/Å. Atoms tagged 0 stayed where the potentials put them, and those tagged 2 moved as one body. The undoped stacks' and crystalline oxides' values were calculated beforehand in the DFT code, with the same PAW files. A threshold shift is the vacuum step of a blank, which is the same stack with a layer of HfO₂, less this stack's.", "check_against_measurements": "This method missed its check: for six elements, differences between mean shifts were 0.32 V off, where 0.25 was allowed and predicting no change gives 0.44. That supports a large change's direction, and not its size. The other quantities are unchecked. Measured with Al alone, in other stacks: +40 mV for each 10¹⁴/cm² (Suarez-Segovia et al., IEEE Electron Device Letters), and +0.12 V for 0.56 nm of its oxide (Zheng et al., IEEE Transactions on Electron Devices, 2022). Measured with Sc alone, in other stacks: −0.05 V for a whole film of its oxide, with fixed charge taken out (Adachi et al., ECS Transactions 11(4), 157, 2007).", "limits": "There is no silicon channel, gate metal or fixed charge, and the layer was put at the interface by hand. The potentials have no explicit long-range electrostatics. PET-MAD's energies favour large dipoles more than r²SCAN's do, so it probably exaggerates differences between layers. The slab's free faces can set its gap. The melt's height is fixed by an assumed volume for each oxide, which the added thickness mostly repeats.", "note": "This is one small glass. Its step scatters from glass to glass by 0.6 to 1.2 V, depending on the layer, so only the mean of many is a prediction. A state's shares are as the DFT code divides it among the atoms, and another division would give other shares.", "zero_of_the_shifts": "The blank only adds HfO₂ to HfO₂, which should shift nothing, yet its vacuum step lies 0.26 ± 0.05 V from that of the stack with no layer, for an unknown cause. So the zero of these shifts is unsure by about that much, and those from the blank were mostly more negative than the measured ones.", "threshold_shift_of_all_cells_V": {"mean": 0.098, "standard_error": 0.076, "cells": 128, "mean_from_the_stack_with_no_layer": 0.363}, "r2SCAN": {"vacuum_step_hafnia_less_silica_eV": -0.811, "slab_gap_eV": 4.239, "highest_filled_state_shares": {"Si": 0.0, "O": 0.95, "Hf": 0.05, "Al": 0.0, "Sc": 0.0}, "lowest_empty_state_shares": {"Si": 0.02, "O": 0.4, "Hf": 0.2, "Al": 0.03, "Sc": 0.35}, "threshold_shift_V": -1.21, "largest_force_left_eV_per_angstrom": 0.104, "dopants": {"Al": {"effective_coordination_number": 3.95, "oxygen_bond_angstrom": 1.775, "share_of_its_oxygens_on_Si": 0.2, "share_of_its_oxygens_on_Hf": 0.8}, "Sc": {"effective_coordination_number": 4.63, "oxygen_bond_angstrom": 2.068, "share_of_its_oxygens_on_Si": 0.38, "share_of_its_oxygens_on_Hf": 0.62}}, "Si_O_Si_bridges": 44, "oxygens_on_one_Si": 8, "O_O_bonds": 0}, "structure_from_the_learned_potentials": {"cell_angstrom": [10.5, 10.5, 28.0], "elements": "Si O O Si O O Si O O O O O O O O O O O Si Si O Si O O O O Si Si O O Si O O Si Si O Si O Si Si O O O O Si Si O O O O O O O Si Si O O O Si Si Si O O Si O O O Si O O O Si O Hf Hf O Hf O O O Hf O O Hf O O O O O O Hf Hf Hf O O O O Hf O Hf Hf O O Hf Hf O O Hf O Hf Hf O Hf O Hf O Hf O O O O O Hf O O Hf O O O Hf O O O O O O O O O O O Hf O Hf Al Sc O O O O Al Al Al O O O Sc O O O O Al Al O", "tags": "11011001011100100110111101100100010001010000011110010010001101101000101011122212211221222112121122221112122112222112111122112212112121122122111211111111111111111111", "positions_angstrom": [[3.728, 9.454, 11.222], [3.532, 6.727, 9.546], [6.627, 9.704, 5.204], [9.625, 0.296, 10.473], [6.215, 9.71, 15.147], [6.718, 4.893, 7.398], [4.509, 2.993, 8.111], [5.899, 2.909, 8.92], [7.6, 8.615, 7.496], [2.834, 3.026, 12.31], [2.233, 4.15, 18.475], [6.582, 8.363, 10.041], [5.556, 5.339, 5.06], [1.045, 4.351, 5.721], [4.06, 9.796, 9.692], [8.348, 3.036, 8.061], [1.243, 9.675, 5.335], [7.486, 4.711, 10.014], [1.739, 4.234, 12.038], [0.204, 8.68, 6.111], [2.679, 8.275, 11.429], [9.488, 0.779, 13.684], [3.18, 0.234, 12.077], [1.002, 7.169, 9.803], [4.457, 6.346, 7.18], [9.307, 0.625, 12.032], [2.357, 6.92, 10.636], [7.862, 9.688, 6.281], [9.864, 2.401, 6.024], [0.823, 3.809, 10.743], [4.021, 10.445, 8.22], [7.293, 3.114, 5.613], [2.915, 6.08, 5.087], [0.931, 2.609, 9.64], [3.371, 5.82, 8.243], [4.822, 3.277, 6.531], [7.117, 3.914, 8.641], [8.29, 10.273, 9.665], [1.555, 5.878, 5.977], [7.194, 5.123, 11.602], [3.652, 4.265, 8.66], [3.831, 10.454, 5.1], [1.917, 5.953, 7.558], [3.85, 1.557, 8.31], [6.113, 4.17, 6.059], [3.33, 1.775, 11.388], [6.651, 3.797, 12.352], [9.645, 9.007, 17.261], [9.884, 9.849, 14.365], [1.891, 1.73, 5.953], [5.171, 9.845, 7.239], [2.24, 1.766, 10.163], [8.015, 0.734, 6.769], [0.844, 2.901, 6.458], [6.395, 7.942, 11.606], [9.223, 9.119, 5.603], [2.683, 10.059, 7.385], [0.941, 3.118, 8.071], [0.085, 8.365, 9.248], [7.832, 8.78, 9.112], [2.395, 0.167, 5.898], [4.907, 1.822, 11.152], [7.581, 8.281, 12.623], [8.362, 2.306, 6.59], [0.248, 9.634, 10.263], [4.749, 7.971, 5.181], [0.517, 7.113, 5.72], [4.431, 6.442, 5.566], [9.08, 7.788, 9.398], [0.293, 8.938, 7.718], [10.148, 1.641, 9.767], [5.069, 9.499, 5.64], [1.935, 0.145, 19.063], [1.347, 2.182, 18.829], [0.799, 8.651, 15.088], [3.592, 9.063, 21.12], [4.709, 7.314, 21.409], [6.074, 0.311, 22.881], [4.484, 5.65, 17.146], [3.59, 5.568, 21.121], [4.707, 0.313, 21.406], [10.227, 3.716, 19.142], [9.965, 0.295, 19.148], [7.373, 9.057, 22.51], [3.592, 2.065, 21.119], [2.727, 3.092, 15.456], [8.842, 5.56, 21.121], [6.118, 2.057, 20.923], [8.517, 0.307, 22.932], [8.457, 1.826, 16.984], [1.0, 5.691, 18.867], [2.124, 9.061, 22.514], [4.062, 3.682, 17.516], [3.268, 3.815, 22.933], [0.19, 1.761, 14.12], [10.335, 4.189, 15.566], [8.517, 3.806, 22.93], [4.707, 3.816, 21.407], [8.522, 7.309, 22.938], [7.369, 2.056, 22.507], [4.319, 9.679, 14.237], [1.777, 6.648, 15.605], [1.806, 9.177, 16.88], [2.121, 2.063, 22.509], [8.621, 7.125, 17.61], [0.825, 3.814, 22.883], [8.844, 9.057, 21.12], [3.382, 7.248, 16.704], [8.439, 5.708, 12.446], [9.961, 7.309, 21.412], [9.957, 3.808, 21.407], [0.872, 9.052, 20.93], [7.372, 5.558, 22.51], [10.168, 7.357, 19.299], [6.048, 8.922, 18.793], [3.273, 7.316, 22.94], [0.734, 9.028, 18.697], [7.87, 7.172, 15.174], [5.337, 2.56, 16.282], [6.549, 7.456, 17.225], [6.12, 9.055, 20.925], [6.08, 7.309, 22.883], [3.432, 10.484, 17.758], [5.095, 4.018, 19.15], [6.075, 3.812, 22.881], [2.121, 5.564, 22.513], [4.824, 0.032, 19.23], [0.868, 2.057, 20.925], [10.157, 5.776, 17.383], [9.32, 3.732, 17.297], [6.12, 5.559, 20.925], [7.208, 10.193, 17.676], [0.87, 5.557, 20.927], [7.754, 4.999, 17.73], [3.211, 1.96, 18.032], [3.268, 0.315, 22.931], [8.841, 2.056, 21.117], [2.162, 7.235, 18.45], [0.83, 7.308, 22.888], [0.826, 0.313, 22.882], [4.887, 7.272, 19.36], [6.105, 5.794, 18.783], [4.646, 7.749, 15.001], [9.958, 0.308, 21.407], [8.552, 7.081, 13.54], [6.386, 1.942, 12.472], [2.406, 9.075, 14.162], [7.957, 1.302, 14.088], [10.266, 7.063, 14.131], [3.639, 0.409, 15.723], [4.069, 2.031, 15.136], [6.359, 7.98, 15.549], [8.859, 0.221, 17.784], [6.057, 6.352, 11.608], [5.102, 1.312, 13.893], [0.545, 2.23, 17.025], [6.837, 1.048, 15.808], [1.084, 4.492, 13.464], [5.08, 8.962, 12.094], [4.473, 8.83, 17.372], [2.377, 5.667, 11.619], [0.954, 2.785, 15.296], [0.603, 5.599, 14.714], [7.579, 7.328, 19.291]]}, "structure_after_r2SCAN": {"cell_angstrom": [10.5, 10.5, 28.0], "elements": "Si O O Si O O Si O O O O O O O O O O O Si Si O Si O O O O Si Si O O Si O O Si Si O Si O Si Si O O O O Si Si O O O O O O O Si Si O O O Si Si Si O O Si O O O Si O O O Si O Hf Hf O Hf O O O Hf O O Hf O O O O O O Hf Hf Hf O O O O Hf O Hf Hf O O Hf Hf O O Hf O Hf Hf O Hf O Hf O Hf O O O O O Hf O O Hf O O O Hf O O O O O O O O O O O Hf O Hf Al Sc O O O O Al Al Al O O O Sc O O O O Al Al O", "tags": "11011001011100100110111101100100010001010000011110010010001101101000101011122212211221222112121122221112122112222112111122112212112121122122111211111111111111111111", "positions_angstrom": [[3.57, 9.409, 11.15], [3.467, 6.734, 9.545], [6.627, 9.704, 5.204], [9.452, 0.297, 10.387], [5.719, 9.741, 14.879], [6.718, 4.893, 7.398], [4.509, 2.993, 8.111], [5.906, 2.897, 8.909], [7.6, 8.615, 7.496], [2.617, 2.961, 12.309], [1.56, 4.251, 18.173], [6.428, 8.337, 9.92], [5.556, 5.339, 5.06], [1.045, 4.351, 5.721], [3.958, 9.759, 9.656], [8.348, 3.036, 8.061], [1.243, 9.675, 5.335], [7.424, 4.734, 10.002], [1.557, 4.211, 11.992], [0.204, 8.68, 6.111], [2.522, 8.242, 11.393], [9.072, 0.817, 13.528], [3.012, 0.177, 12.043], [0.9, 7.145, 9.769], [4.457, 6.346, 7.18], [8.976, 0.659, 11.883], [2.25, 6.876, 10.598], [7.862, 9.688, 6.281], [9.864, 2.401, 6.024], [0.671, 3.771, 10.692], [4.021, 10.445, 8.22], [7.293, 3.114, 5.613], [2.915, 6.08, 5.087], [0.801, 2.574, 9.602], [3.371, 5.82, 8.243], [4.822, 3.277, 6.531], [7.117, 3.914, 8.641], [8.146, 10.266, 9.568], [1.555, 5.878, 5.977], [6.944, 5.113, 11.544], [3.652, 4.265, 8.66], [3.831, 10.454, 5.1], [1.917, 5.953, 7.558], [3.85, 1.557, 8.31], [6.113, 4.17, 6.059], [3.136, 1.734, 11.349], [6.296, 3.806, 12.211], [8.952, 9.1, 17.036], [9.408, 9.894, 14.218], [1.891, 1.73, 5.953], [5.171, 9.845, 7.239], [2.077, 1.696, 10.121], [8.015, 0.734, 6.769], [0.844, 2.901, 6.458], [6.183, 7.936, 11.478], [9.223, 9.119, 5.603], [2.683, 10.059, 7.385], [0.941, 3.118, 8.071], [-0.003, 8.363, 9.241], [7.739, 8.752, 9.094], [2.395, 0.167, 5.898], [4.682, 1.768, 11.017], [7.378, 8.291, 12.466], [8.362, 2.306, 6.59], [0.1, 9.642, 10.255], [4.749, 7.971, 5.181], [0.517, 7.113, 5.72], [4.431, 6.442, 5.566], [8.994, 7.782, 9.412], [0.293, 8.938, 7.718], [10.009, 1.623, 9.674], [5.069, 9.499, 5.64], [1.244, 0.237, 18.822], [0.681, 2.27, 18.581], [0.323, 8.689, 14.903], [2.832, 9.136, 20.809], [3.95, 7.388, 21.098], [5.314, 0.385, 22.57], [3.961, 5.646, 16.841], [2.831, 5.642, 20.809], [3.947, 0.387, 21.095], [9.535, 3.804, 18.829], [9.262, 0.384, 18.886], [6.613, 9.13, 22.198], [2.832, 2.139, 20.807], [2.212, 3.18, 15.304], [8.082, 5.634, 20.809], [5.359, 2.131, 20.611], [7.757, 0.381, 22.62], [7.83, 1.902, 16.709], [0.335, 5.793, 18.565], [1.364, 9.135, 22.202], [3.408, 3.729, 17.25], [2.508, 3.889, 22.621], [-0.22, 1.808, 13.9], [9.822, 4.233, 15.302], [7.757, 3.879, 22.619], [3.947, 3.89, 21.095], [7.762, 7.383, 22.626], [6.61, 2.13, 22.196], [3.789, 9.74, 14.087], [1.338, 6.686, 15.47], [1.152, 9.333, 16.662], [1.362, 2.137, 22.197], [7.968, 7.182, 17.321], [0.066, 3.888, 22.571], [8.084, 9.13, 20.809], [2.921, 7.286, 16.574], [8.128, 5.651, 12.475], [9.201, 7.382, 21.101], [9.197, 3.882, 21.096], [0.113, 9.126, 20.618], [6.612, 5.632, 22.198], [9.467, 7.417, 18.995], [5.372, 9.004, 18.496], [2.514, 7.39, 22.628], [0.046, 9.123, 18.438], [7.395, 7.234, 15.046], [4.76, 2.619, 16.112], [5.878, 7.523, 16.945], [5.36, 9.129, 20.614], [5.32, 7.383, 22.572], [2.739, 10.597, 17.491], [4.404, 4.086, 18.898], [5.316, 3.886, 22.57], [1.362, 5.638, 22.201], [4.115, 0.089, 18.953], [0.109, 2.131, 20.613], [9.528, 5.868, 17.044], [8.687, 3.809, 16.988], [5.36, 5.633, 20.613], [6.528, 10.313, 17.408], [0.11, 5.631, 20.616], [7.124, 5.077, 17.457], [2.548, 2.04, 17.818], [2.508, 0.389, 22.62], [8.081, 2.13, 20.806], [1.49, 7.348, 18.193], [0.07, 7.382, 22.576], [0.066, 0.387, 22.571], [4.152, 7.338, 18.976], [5.456, 5.845, 18.497], [4.118, 7.779, 14.758], [9.198, 0.382, 21.096], [8.184, 7.083, 13.463], [6.115, 1.948, 12.38], [1.897, 9.11, 13.966], [7.541, 1.336, 13.89], [9.864, 7.079, 13.982], [3.066, 0.545, 15.442], [3.563, 2.154, 14.877], [5.822, 8.019, 15.269], [8.195, 0.292, 17.509], [5.828, 6.353, 11.486], [4.748, 1.435, 13.773], [-0.078, 2.272, 16.767], [6.231, 1.112, 15.585], [0.807, 4.542, 13.345], [4.908, 8.935, 11.984], [3.857, 9.007, 17.011], [2.281, 5.592, 11.541], [0.449, 2.844, 15.108], [0.197, 5.63, 14.567], [6.869, 7.414, 19.01]]}, "run_times": ["melt and quench of 2 cells with the learned potential PET-MAD, 64 runs (164 atoms): 2,439 to 7,395 s each on 4 vCPUs (AMD EPYC, Intel Xeon).", "r²SCAN relaxation, 128 runs (164 atoms): 96 to 941 s each on 16 vCPUs (AMD EPYC, Intel Xeon).", "HSE06 single point, 4 runs (164 atoms): 360 to 808 s each on 16 vCPUs (AMD EPYC, Intel Xeon)."]}